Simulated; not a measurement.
{"formula": "Co4Rh3Ir2", "space_group": "C2/m", "property": "plasma frequency and Fermi velocity", "method": {"name": "r²SCAN", "program": "The DFT code and BoltzTraP2 26.3.1", "known_error": "In our tests on 28 metals, its plasma frequencies missed the measured ones by 13% in the median and were mostly too high, most of all in the magnets Fe and FeSn, at 1.7 and 2.6 times the measured."}, "notes": ["BoltzTraP2 interpolated the bands from 14900 irreducible k-points. The sums over the Fermi surface are at 300 K, without spin–orbit coupling. The plasma frequency is Drude's, unscreened. All electrons are taken to have one mean free path λ, which isn't calculated. Correlations that make electrons heavier are left out.", "These are the figures of the magnetic order that is given, and can change much with that order.", "The remaining notes are on the crystal's structure and ground state.", "r²SCAN puts the magnetic metals Cr, Fe and Co too low in energy beside many of their compounds, so one that has been made can seem unstable, most of all where that element is among its competing phases.", "The magnetic orders were compared without spin–orbit coupling, which is strong on Rh, and can change which is lowest.", "r²SCAN can give a metal moments that are too large, or that the real one lacks, and can choose the wrong order."], "values": {"plasma_frequency_eV": 4.64, "rms_fermi_velocity_1e5_m_per_s": 3.73, "resistivity_times_mean_free_path_1e-16_ohm_m2": 9.58, "lowest_plasma_frequency_eV": 2.82, "highest_plasma_frequency_eV": 6.24, "resistivity_times_mean_free_path_along_best_axis_1e-16_ohm_m2": 5.72, "resistivity_times_mean_free_path_along_worst_axis_1e-16_ohm_m2": 20.3}, "structure": {"cell": {"a": 13.717, "b": 2.663, "c": 7.003, "beta": 115.71}, "sites": [["Co", "4i", 0.1864, 0, 0.3417], ["Co", "4i", 0.4801, 0, 0.6657], ["Rh", "2a", 0, 0, 0], ["Rh", "4i", 0.142, 0, 0.653], ["Ir", "4i", 0.3319, 0, 0.992]], "relaxed_in": "r²SCAN", "starting_structure": "a calculated one from the Alexandria database"}, "ground_state": {"method": "r²SCAN", "program": "dft", "energy_above_hull_meV_per_atom": 43, "magnetic_order": "antiferromagnetic"}, "notes_on_the_results": {"notes": ["The plasma frequency is 6.24 eV along b, 4.20 at 2° from a and 2.82 at 2° from the normal to the ab plane, with a root mean square of 4.64. On their own k-mesh, these sums have 0.76 states per eV and atom at the Fermi level.", "The resistivity times λ is 5.72 × 10⁻¹⁶ Ω m² along b, 11.2 at 5° from a and 20.3 at 5° from the normal to the ab plane, with a harmonic mean of 9.58."]}, "run_times": {"this_property": ["r²SCAN single point with band energies, 95 runs (18 atoms, 480 k-points, spin-polarised): from 69 s to 7.8 min (both of those: bands at 276 k-points) on 16 vCPUs, summing to 3.0 h.", "BoltzTraP2, band interpolation and Boltzmann transport, 4 runs (18 atoms, 44 bands): from 7 s (110 irreducible k-points) to 29 s (1,862 irreducible k-points) on 4 vCPUs (Intel Xeon), summing to 57 s.", "BoltzTraP2, band interpolation and Boltzmann transport, 2 runs (18 atoms, 44 bands): 1.8 min (5,250 irreducible k-points) and 13 min (14,900 irreducible k-points) on 32 vCPUs.", "Together these used 55 vCPU-hours."]}}